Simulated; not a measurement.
{"formula": "Al7Se10", "space_group": "R32", "property": "spin–orbit splittings at the band edges", "method": {"name": "r²SCAN with spin–orbit coupling", "program": "dft", "known_error": "In our tests on 11 semiconductors with no atom heavier than tellurium, r²SCAN's split-off energies were typically 5% under the measured ones (in Carrier and Wei, arXiv:cond-mat/0403409), while its gaps are usually too narrow, and its spin splittings have had only one test against measurement (Sakano et al., arXiv:1205.3005)."}, "notes": ["The bands, and so the gap, were made self-consistent with spin–orbit coupling, with no atom moved.", "Coordinates of k are in the reciprocal axes of the conventional cell.", "The remaining notes are on the crystal's structure and ground state.", "The gap in r²SCAN+rVV10 is typically 20 to 30% too narrow, by our tests."], "structure": {"cell": {"a": 13.341, "c": 16.745}, "sites": [["Al", "6c", 0, 0, 0.0766], ["Al", "18f", 0.006, 0.5901, 0.7491], ["Al", "18f", 0.0789, 0.8846, 0.2716], ["Se", "6c", 0, 0, 0.3268], ["Se", "9d", 0.4174, 0, 0], ["Se", "9e", 0.8207, 0, 0.5], ["Se", "18f", 0.0317, 0.5664, 0.3912], ["Se", "18f", 0.0607, 0.1913, 0.1322]], "relaxed_in": "r²SCAN+rVV10", "starting_structure": "a guess, made by putting other elements into another crystal's structure, and relaxing or resizing it with learned potentials"}, "values": {"r²SCAN_gap_without_the_coupling_eV": 2.58, "r²SCAN_gap_with_the_coupling_eV": 2.55, "valence_top_at": "near k = (0, 0.08, 0.92)", "conduction_bottom_at": "near k = (0, 0, 0.75)", "valence_spin_splitting_meV": 28, "conduction_spin_splitting_meV": 13}, "ground_state": {"method": "r²SCAN+rVV10", "program": "dft", "energy_above_hull_meV_per_atom": 6, "magnetic_order": "none"}, "notes_on_the_results": {"notes": ["Without the coupling, neither edge is a threefold level that lies clear of the other bands, so no split-off energy is given.", "Spins at the valence edge: the band's two branches lie 28 meV apart. The edge is a valley away from the k-points at which time reversal makes them meet, so it has no linear coefficient. Of such points the band comes nearest to the edge at the zone-boundary point k = (0, 0.5, 1), 20 meV lower, near which its branches part by 2αk, with α of 0.12 eV Å roughly along [1 2 2], 0.07 along [1 0 0], and next to nothing at right angles to both.", "Spins at the conduction edge: the band's two branches lie 13 meV apart, with their spins along [0 0 1]. The edge is a valley away from the k-points at which time reversal makes them meet, so it has no linear coefficient. Of such points the band comes nearest to the edge at the zone-boundary point k = (0.5, 0, 0.5), 91 meV higher, near which its branches part by 2αk, with α of 0.07 eV Å along [2 1 −2], under 0.05 along [2 1 1], and next to nothing at right angles to both."]}, "run_times": {"this_property": ["r²SCAN single point (34 atoms, 3×3×3 k-mesh): 43 s on 4 vCPUs (AMD EPYC).", "r²SCAN single point (34 atoms, 54 k-points): 20 s on 16 vCPUs (AMD EPYC).", "r²SCAN single point with band energies, 3 runs (34 atoms, 3×3×3 k-mesh): from 41 s (bands at 26 k-points) to 71 s (bands at 53 k-points) on 16 vCPUs (AMD EPYC), summing to 3.0 min.", "r²SCAN+SOC single point with band energies (34 atoms, 3×3×3 k-mesh, with a search for the band edges over many further k-points): 4.0 min on 16 vCPUs (AMD EPYC).", "Together these used 2.0 vCPU-hours."]}}